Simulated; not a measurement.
{"formula": "K2HgBr2F2", "space_group": "I4/mmm", "property": "band gap", "method": {"name": "HSE06, without phonons or spin–orbit coupling, but for the values that name the coupling", "program": "dft", "known_error": "In our tests on 150 semiconductors to which it gave 1 to 4 eV, HSE06 missed the measured gap by 0.3 eV on average, and was up to about 1 eV too narrow in ionic ones."}, "notes": ["The change that spin–orbit coupling makes to the gap is from HSE06 made self-consistent with it.", "Coordinates of k are in the reciprocal axes of the conventional cell."], "structure": {"cell": {"a": 4.679, "c": 15.554}, "sites": [["K", "4e", 0, 0, 0.3864], ["Hg", "2a", 0, 0, 0], ["Br", "4e", 0, 0, 0.1696], ["F", "4c", 0, 0.5, 0]], "relaxed_in": "r²SCAN+rVV10", "starting_structure": "a calculated one from the Alexandria database"}, "values": {"band_gap_eV": 3.28, "gap_type": "indirect", "valence_top_at": "zone-boundary point k = (0.5, 0.5, 0.5)", "conduction_bottom_at": "Γ", "least_direct_gap_eV": 3.92, "least_direct_gap_at": "Γ", "band_gap_with_spin_orbit_eV": 3.23, "least_direct_gap_with_spin_orbit_eV": 3.76}, "ground_state": {"method": "r²SCAN+rVV10", "program": "dft", "energy_above_hull_meV_per_atom": 4, "band_gap_eV": 2.43, "band_gap_with_spin_orbit_eV": 2.38, "magnetic_order": "none"}, "run_times": {"this_property": ["HSE06 single point with band energies, 2 runs (7 atoms): 8 s (32 k-points, bands at 1 k-point) and 14 s (75 k-points, bands at 5 k-points) on 16 vCPUs (Intel Xeon).", "HSE06+SOC single point with band energies (7 atoms, 32 k-points, bands at 1 k-point): 39 s on 16 vCPUs (Intel Xeon).", "Together these used 16 vCPU-minutes."]}}